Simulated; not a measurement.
{"formula": "NiAlTeO6", "space_group": "P4_2nm", "property": "a calculation that gave no result", "of": {"calculation": "magnetocrystalline anisotropy", "settings": {"functional": "r2SCAN", "self-consistent": false}}, "method": {"name": "magnetocrystalline anisotropy, for the crystal as relaxed in r²SCAN+U (U = 2.4 eV on Ni)", "program": "dft"}, "notes": ["The remaining notes are on the crystal's structure and ground state.", "In our tests on oxides, the gap in r²SCAN with a U missed measured ones by 0.5 eV on average, and was about as often too wide as too narrow.", "r²SCAN+U can choose the wrong magnetic order, or give one to a crystal that really has none."], "caution": "The crystal's structure or ground state is in some doubt; see the notes after the results.", "structure": {"cell": {"a": 4.54, "c": 8.668}, "sites": [["Ni", "2a", 0, 0, 0], ["Al", "2a", 0, 0, 0.3308], ["Te", "2a", 0, 0, 0.6631], ["O", "4c", 0.1888, 0.1888, 0.4963], ["O", "4c", 0.1926, 0.1926, 0.1693], ["O", "4c", 0.194, 0.194, 0.8323]], "relaxed_in": "r²SCAN+U (U = 2.4 eV on Ni)", "starting_structure": "a calculated one from the Alexandria database"}, "ground_state": {"method": "r²SCAN+U", "program": "dft", "energy_above_hull_meV_per_atom": 57, "magnetic_order": "antiferromagnetic"}, "notes_on_the_results": {"notes": ["The anisotropy is not settled, since second variation couldn't be solved, and self-consistent runs alone aren't made for an order of so low a symmetry. The finest k-mesh has 54 points, with a smearing of 0.05 eV.", "The remaining notes are on the crystal's structure and ground state.", "Against the structure on which the magnetic orders were first compared, the lowest one's relaxation strains the crystal by up to 1.7%."]}, "run_times": {"this_calculation": ["r²SCAN single point with force-theorem magnetic anisotropy, stopped by an error (36 atoms, 54 k-points, spin-polarised): 1.8 min on 16 vCPUs (AMD EPYC).", "r²SCAN single point (36 atoms, 54 k-points, spin-polarised): 46 s on 16 vCPUs (AMD EPYC).", "pymatgen, Ewald sums of magnetic dipoles: 2 s on 4 vCPUs (AMD EPYC).", "Together these used 41 vCPU-minutes."]}}